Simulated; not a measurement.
{"film": "amorphous In–Ga–Zn oxide (In:Ga:Zn = 4:1:1)", "defect": "an added H₂ molecule", "series": "H₂ molecules in amorphous In–Ga–Zn oxide (In:Ga:Zn = 4:1:1), from site to site", "method": "Plane-wave PAW DFT in our DFT code, at the one k-point (¼, ¼, ¼) and at the film's own fixed lattice. r²SCAN found the structures, with the middle of a smooth cutoff at 330 eV in the searches and then at 540 eV. HSE06, DD-PBE0 and HISS are single points at those structures, at 510 eV. DD-PBE0 has 1/ε∞ = 0.257 of exact exchange, by the film's calculated ε∞, and HISS is a double range-separated hybrid. An even number of electrons was relaxed without spin, and then tested for a lower magnetic state in r²SCAN, but in the hybrids only at saddles with a narrow gap. \"HSE06, relaxed\" is no single point, but has each structure converged again in HSE06. At each charge DFT relaxed starting structures about the site, and for a full shell that stayed there a learned potential proposed more. The lowest form at the site was taken, which needn't be the lowest in the cell. Where hops were searched, it then settled, step by step, into any lower minimum that it reaches with its electrons kept, either over less than 0.2 eV or, if that minimum is no hop away, by a way no higher than its lowest hop. Values are for the settled form unless they say otherwise. Only intact H₂ was searched, and a split pair may lie lower. Its turning is treated as a harmonic vibration, which is crude in a wide void. A formation energy has the Fermi level at the conduction edge, counts O from ½O₂ and H from ½H₂ at rest, and has Kumagai and Oba's correction for a charge's images. A level (q/q′) is the Fermi level at which those charges tie. Levels are counted from the same method's conduction edge in the perfect cell, with its atoms at rest, so a negative one is in the gap and a positive one in the band. That edge is at Γ, from a 2×2×2 mesh. Electrons that spread over more than a quarter of the atoms are the band's, and give no value. Atoms' shares and charges, lengths and harmonic wavenumbers are r²SCAN's. A free energy adds the ideal gas and three modes for each atom that comes or goes, and no other change in the film's vibrations or edges. To see whether the glass itself had relaxed, each full shell's form was undone, with any missing O put back in the best of up to 25 holes. A form one hop away wasn't, and may include such a gain. It's the end of one of the lowest few hops, and others may end lower. In, Ga and Zn count as bonded to O within 2.65, 2.35 and 2.5 Å, and to H within 2.45, 2.2 and 2.25. A bond to O is broken or made if it passes that by 0.15 Å on both sides. Coordinates are in Å from the O, the vacant site, the H or the middle of two H.", "film's_making": "The film is modelled by 7 cubic, periodic and stoichiometric cells of 174 atoms, with no surface and no hydrogen of their own. A learned potential cooled each from a melt, at 10 K/ps from 1,900 to 700 K, at no pressure. 1 more of this film's cells was dropped for beginning to crystallise. r²SCAN relaxed the cells to zero pressure, though a cube keeps a shear stress of about 1 GPa, and aged them: it put a vacancy (neutral, and +2) or a proton at each O, or a hydride beside each metal atom, relaxed, undid that and relaxed again, and kept any form that was over 0.04 eV lower with no O–O or metal–metal bond. A wider search can still find lower ones. A sputtered or ALD film isn't made so, and its structure may differ.", "known_errors": "At 34 sites r²SCAN's search was repeated with twice the effort and another seed. Of their 60 forms, 49 kept their energy within 0.05 eV. Seven came out lower, by up to 0.4 eV (about 30% of r²SCAN's gap), and four higher, by up to 0.75. Forms in five compositions were relaxed again in cells eight times as large, in r²SCAN at the lower cutoff and with no new search. Some bare vacancies then gave their electrons to the band, and fell by 0.4 to 1.5 eV (30% of r²SCAN's gap or more), so the small cell can hold forms that a film wouldn't. They were all three neutral ones whose filled level lay within 0.3 eV of the conduction edge, three of 13 from there to 0.7, and seven of nine at +1 within 0.6, but none of 13 deeper forms. With electrons kept at the defect, 39 levels moved by 0.05 eV (root mean square; 4% of that gap), and 81 formation energies by 0.06, but 20 others, in which more than five atoms move over 0.5 Å, by 0.18 (15%). At the same structures, 16 r²SCAN levels differed in VASP by 0.04 eV, and 40 formation energies by 0.07 (root mean squares; 3 and 5% of the gap). From each method's conduction edge, 29 levels lay on average 0.57 eV higher in r²SCAN than in the RPA with G₀W₀'s edge, and 0.40 higher in HSE06 (19 and 14% of G₀W₀'s gap). DD-PBE0's and HISS's differed from the RPA's by 2 and 5% of it (root mean squares), though their gaps are 17% wider.", "lab_check": "We found no measured energy of H₂ in such a film, so that is unchecked. In crystalline ZnO, r²SCAN's harmonic H–H stretch was 1.4% under the one that measured lines imply.", "cell": {"atoms": "In48 Ga12 Zn12 O102", "side_Å": 13.05, "film's_density_g/cm³": 6.37}, "site": "cell 4, site 170, an O that was chosen beside its cell's widest void", "cell's_gap_eV": {"r²SCAN": 1.27, "HSE06": 2.29, "DD-PBE0": 3.04, "HISS": 3.21, "HSE06, relaxed": 2.35}, "charges": [{"charge": "0", "starting_structures": "33, of which 6 went to another place or bonding", "hydrogen_is": "one H on metal and a hydroxyl", "hydrogen": [{"nearest_O_Å": 0.987, "next_O_Å": 2.39, "between_those_O_Å": 2.81, "nearest_O's_metals": "In at 2.23 Å (5 O), In at 2.24 Å (6 O), In at 2.27 Å (6 O)", "other_H_Å": 1.618, "Bader_charge_e": 0.59}, {"nearest_O_Å": 2.564, "its_metals": "In at 1.78 Å (5 O)", "other_H_Å": 1.618, "Bader_charge_e": -0.42}], "from_the_chosen_site_Å": 1.91, "film's_change": {"furthest_move": "O by 0.95 Å", "move_over_0.5_Å": "4 O and 1 Zn", "bonds_broken": "1 In–O, 2 Ga–O and 2 Zn–O", "bonds_made": "2 In–O and 2 Zn–O"}, "atoms_within_3.5_Å_xyz": "H -0.72 0.29 -0.21; H 0.72 -0.29 0.21; O -1.43 0.70 -0.77; In 1.24 -1.96 -0.14; O -1.38 0.73 2.04; O -0.83 -2.34 -0.81; O 1.51 2.00 -0.79; In 0.62 -0.10 2.87; In -0.43 2.72 -1.07; In -1.98 -1.03 -2.07; O 1.86 1.44 2.05; O 1.18 -2.10 2.18; In -3.06 0.99 0.75; In 3.21 1.23 0.42", "H's_wavenumbers_cm⁻¹": [3324, 1585, 1047, 846, 742, 548], "formation_energy_eV": {"r²SCAN": -0.04, "HSE06": -0.07, "DD-PBE0": -0.1, "HISS": -0.25, "HSE06, relaxed": -0.08}, "to_add_for_a_free_energy_eV": {"for its H, against 0.05 bar of H₂": {"100 °C": 0.73}}}], "notes": ["At charge 0, it settled outside the places or the bonding that were searched, and the values are for where it went."], "note_on_the_runs": "A run of rough relaxations has up to four, with the time of all and the steps of the longest.", "run_times": ["rough r²SCAN relaxations of a search, in our DFT code, 12 runs (174 to 176 atoms): 35 to 554 s each on 8 vCPUs (AMD EPYC).", "relaxations with a learned potential, and not DFT (176 atoms): 8 s on one shared H100.", "r²SCAN relaxation and single point, in our DFT code, 2 runs (174 to 176 atoms): 249 to 301 s each on 8 vCPUs (AMD EPYC).", "single points in HSE06, DD-PBE0, HISS, with the search for lower states, in our DFT code, 2 runs (174 to 176 atoms): 40 to 56 s each on one H200.", "HSE06 relaxation and single point, in our DFT code, 2 runs (174 to 176 atoms): 21 to 22 s each on one H200.", "r²SCAN force constants by finite differences, in our DFT code (176 atoms): 837 s on 8 vCPUs (AMD EPYC).", "the molecule H₂ in each method, in our DFT code (2 atoms): 136 s on one H200.", "r²SCAN relaxation and single point, in our DFT code (174 atoms): 15 s on one H200.", "single points in r²SCAN, HSE06, DD-PBE0, HISS, with the search for lower states, in our DFT code (174 atoms): 136 s on one H200.", "single points in HSE06, with the search for lower states, in our DFT code (174 atoms): 38 s on one H200."]}